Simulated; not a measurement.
{"formula": "Zn3MnO4", "space_group": "Pmn2_1", "property": "band gap", "method": {"name": "HSE06, without phonons or spin–orbit coupling", "program": "dft", "known_error": "In our tests on eight chalcogenides of divalent manganese, HSE06 missed the measured gap by 0.3 eV on average, and was about 1 eV too narrow in the one oxide."}, "notes": ["HSE06 can hold up moments and open a false gap in a compound that is really a metal, as many with one d electron or a mixed valence are.", "The remaining notes are on the crystal's structure and ground state.", "r²SCAN+U can choose the wrong magnetic order, or give one to a crystal that really has none."], "caution": "The crystal's structure or ground state is in some doubt; see the notes after the results.", "structure": {"cell": {"a": 6.547, "b": 5.672, "c": 5.264}, "sites": [["Zn", "2a", 0, 0.1719, 0], ["Zn", "4b", 0.2494, 0.665, 0.0007], ["Mn", "2a", 0, 0.8353, 0.5005], ["O", "2a", 0, 0.1793, 0.6243], ["O", "2a", 0, 0.8371, 0.1067], ["O", "4b", 0.2434, 0.3379, 0.1253]], "relaxed_in": "r²SCAN+U (U = 1.7 eV on Mn)", "starting_structure": "a calculated one from the Alexandria database"}, "values": {"band_gap_eV": 1.62, "gap_type": "direct", "valence_top_at": "Γ", "conduction_bottom_at": "Γ", "least_direct_gap_eV": 1.62, "sizes_of_the_largest_moments_within_atomic_spheres_μB": {"Mn": 4.08}}, "ground_state": {"method": "r²SCAN+U", "program": "dft", "energy_above_hull_meV_per_atom": 12, "band_gap_eV": 0.55, "magnetic_order": "ferromagnetic", "kind_of_order_is_decided_in_this_method": false}, "notes_on_the_results": {"notes": ["Both edges belong to the majority spin.", "The remaining notes are on the crystal's structure and ground state.", "The magnetic order is undecided, since the lowest states are too close to rank with confidence.", "The gap depends on the order: in r²SCAN+U and on the same k-points, another state, with opposed spins and no net moment, has a gap that is 0.39 eV wider."]}, "run_times": {"this_property": ["HSE06 single point with band energies (16 atoms, 36 k-points, bands at 5 k-points, spin-polarised): 54 s on 16 vCPUs (AMD EPYC)."]}}